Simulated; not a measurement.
{"formula": "Ca2CuRuO6", "space_group": "P2_1/c", "property": "dielectric response", "method": {"name": "PBEsol+U (U = 7 eV on Cu and 3.5 eV on Ru) perturbation theory, at 0 K", "program": "dft", "known_error": "In our tests of PBEsol on magnetic insulators, nearly all with a U, the electronic permittivity was typically 17% above the measured one (17 crystals, whose mean errors ran from 5 to 40%), and the static one typically 15% off, mostly too high, and at worst by about 43% (19, many measured at room temperature), but no tested crystal had a moment on a 4d or 5d metal."}, "notes": ["The remaining notes are on the crystal's structure and ground state.", "r²SCAN binds monovalent Cu in oxides too weakly against divalent Cu and the metal, by about 0.1 eV for each Cu atom in our test against measurement. So it makes Cu₂O unstable against CuO and Cu, though the real one is stable.", "r²SCAN can choose the wrong magnetic order, or give one to a crystal that really has none."], "caution": "The crystal's structure or ground state is in some doubt; see the notes after the results.", "structure": {"cell": {"a": 5.322, "b": 5.499, "c": 9.24, "beta": 124.95}, "sites": [["Ca", "4e", 0.2343, 0.0587, 0.7486], ["Cu", "2a", 0, 0, 0], ["Ru", "2d", 0.5, 0, 0.5], ["O", "4e", 0.1582, 0.1977, 0.454], ["O", "4e", 0.2573, 0.7086, 0.451], ["O", "4e", 0.3454, 0.026, 0.2532]], "relaxed_in": "r²SCAN", "starting_structure": "a calculated one from the Alexandria database"}, "values": {"static_permittivity": null, "electronic_permittivity": null, "ionic_permittivity": null, "refractive_index": null, "principal_refractive_indices": null, "birefringence": null, "reflectance_below_the_gap": null, "electronic_polarisability_Å3_per_formula_unit": null, "static_permittivity_tensor": null, "electronic_permittivity_tensor": null, "born_charges_e": null, "infrared_active_frequencies_cm-1": null, "permittivity_that_each_adds": null, "other_optical_frequencies_cm-1": null, "highest_polar_longitudinal_frequency_cm-1": null}, "ground_state": {"method": "r²SCAN", "program": "dft", "energy_above_hull_meV_per_atom": 31, "magnetic_order": "ferrimagnetic"}, "notes_on_the_results": {"notes": ["No permittivity is given. In r²SCAN the gap is under 0.3 eV, so the crystal was relaxed again in PBEsol+U, with a U of 7 eV on Cu and 3.5 eV on Ru. These results are for that crystal, and the structure that is given is the one from which it began. The new cell is 1.5% larger. In PBEsol+U the crystal has no gap, so it screens a steady field completely.", "The remaining notes are on the crystal's structure and ground state.", "Without a U, the gap in r²SCAN of a compound with moments on an open d shell can be several times too narrow.", "The ground state leaves out spin–orbit coupling, which is strong on Ru, and can change or remove the moments, and with them the order and any gap."]}, "run_times": {"this_property": ["PBEsol+U single point, 10 runs (20 atoms, spin-polarised): from 11 s (24 k-points, light settings) to 31 s (48 k-points) on 4 vCPUs (Intel Xeon), summing to 3.8 min.", "PBEsol+U single point (20 atoms, 420 k-points, spin-polarised): 52 s on 16 vCPUs (Intel Xeon).", "PBEsol+U search for the lowest filling of the orbitals, 2 runs (20 atoms, 12 k-points, spin-polarised, light settings): 10 to 89 s each on 4 vCPUs (Intel Xeon).", "PBEsol+U relaxation (20 atoms, 200 k-points, spin-polarised, 10 steps): 64 s on 16 vCPUs (Intel Xeon).", "PBEsol+U single point with band energies, 2 runs (20 atoms, 420 k-points, spin-polarised): 38 s (bands at 16 k-points) and 43 s (bands at 260 k-points) on 16 vCPUs (Intel Xeon).", "Together these used 74 vCPU-minutes."]}}